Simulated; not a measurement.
{"step": "CHCHCH* → CHCHC* + H*", "face": "Rh(211)", "about": "Part of a network of reactions for the thermal atomic layer deposition of Rh on itself. The slab was cut from the crystal at rev-vdW-DF2's lattice (a = 3.811 Å), and is 8.4 Å thick, with its lowest 50% of atoms held. It has (111) terraces three atoms wide, between (100) steps. In rev-vdW-DF2's tests of this slab with Cl, CO and an adatom, a finer k-mesh than the energies' moved an energy of adsorption by up to 0.02 eV (1.3%), a wider cell (where the site was the same) by 0.006 eV (0.4%), and more held layers by 0.03 eV (1.7%), where the percentages are of those energies' mean size. The clean slab has no moment in rev-vdW-DF2, but r²SCAN+rVV10 has a magnetic state that is 2 meV an atom lower, which isn't used.", "method": "Plane-wave PAW DFT in our DFT code. rev-vdW-DF2 made the structures and vibrations, from starts that learned potentials proposed, and r²SCAN+rVV10, optB88-vdW and RPBE are single points on those structures. optB88-vdW is close kin to rev-vdW-DF2, so their agreement shows little, and RPBE has no dispersion, so it binds large fragments too weakly. A star marks what is adsorbed. Each fragment is alone in its cell on a clean face, where a film that grows is crowded and rough. Energies are electronic, with no zero-point energy unless they say so. The slab is Rh72, with its lowest 36 atoms held, in a cell of 1.07 nm² by 25 Å, with a dipole correction. Its k-mesh is 2×2 shifted for structures and 3×3 for energies, which are extrapolated from a Gaussian smearing of 0.2 eV. Each energy had a search for lower electronic states. rev-vdW-DF2's also tested for a magnet, and the other methods have spin only where it found one. Wavenumbers are with the slab held still, so by the reduced mass the stretch of a bond to one of its atoms is too low, by up to about half where that atom is much the lighter. Reactants and products are each at their lowest found, and apart, from runs that aren't among those timed here. Atoms count as bonded within 1.22 times the sum of their covalent radii plus 0.1 Å, and hollows of different stacking aren't told apart.", "search": "The learned potential PET-MAD began 18 scans and 40 guesses with the bonds half made, and refined the lowest, which it also tried at 24 other places. Another learned potential climbed from 32 copies of the lowest tops. DFT tried 2 of the lowest paths, and a lower one may exist. Moves between sites and conformers are taken to be faster than the step. One calculator jumped between all these structures, which is the likely cause of any warning on its trajectory's energy.", "known_errors": ["Against 15 barriers of small molecules on Ru, Rh, Ir and NiAl, derived from measurements (three are those of functionals that match molecular beams, one of them RPBE), the mean absolute error was 0.41 eV (46% of the mean size) in rev-vdW-DF2, 0.50 (55%) in r²SCAN+rVV10, 0.35 (39%) in optB88-vdW and 0.16 (18%) in RPBE. On average rev-vdW-DF2 put the 7 from the gas 0.56 eV (77%) too low, the 5 splittings on the surface 0.29 eV (31%) too low and the 3 recombinations 0.28 eV (22%) too high. In rev-vdW-DF2, 29 differences between them of over 0.2 eV (0.87 on average) were 58% off, and 86% had the right sign. So rev-vdW-DF2 missed our pass mark (0.2 eV and 25%, with differences under 50% off and 85% right in sign). RPBE met it. Trends between faces are barely tested. No measured case had a halogen, a precursor or a large ligand, or was on Mo or a silicide.", "A random 162 steps were searched again on PET-MAD alone, about three times as hard and from another seed. In rev-vdW-DF2 its top was over 0.1 eV lower (about 14% of a typical barrier) in 24, and that much higher in 11. Only 10 of the lower ones were converged saddles that lead to the products, and those were at most 0.5 eV lower.", "As a test of the program alone, VASP made r²SCAN+rVV10 single points on the same structures for 1099 steps of smaller fragments without spin. Its barriers differed from our DFT code's by a mean 0.004 eV (0.6% of their mean size), and by at most 0.03."], "outcome": "The top is a saddle that was converged on DFT's forces, with a negative curvature along its mode. DFT relaxations from its two sides gave the structures before and after it. Those could stop at 0.05 eV/Å, so either may be a shelf and no true minimum.", "top_above_the_reactants_eV": {"rev-vdW-DF2": 0.21, "r²SCAN+rVV10": 0.19, "optB88-vdW": 0.29, "RPBE": 0.17, "range": "0.12 eV, 56% of their mean size (0.10 eV without RPBE)"}, "reaction_energy_eV": {"rev-vdW-DF2": -0.53, "r²SCAN+rVV10": -0.59, "optB88-vdW": -0.47, "RPBE": -0.58, "range": "0.12 eV, 22% of their mean size (0.12 eV without RPBE)", "signs": "agree"}, "rates": {"about": "By transition-state theory, at kT/h over the highest in free energy of the top and the two sides, with no tunnelling, diffusion or count of equivalent paths. Where two fragments meet, a constant is per site, and is to be multiplied by both coverages. The adsorbate's atoms vibrate harmonically on a rigid slab, with imaginary modes and those under 50 cm⁻¹ raised to that, which understates the entropy of what is loosely bound.", "°C": [200, 300, 400], "forward": {"rev-vdW-DF2_zero_point_change_to_the_top_eV": -0.15, "rev-vdW-DF2_prefactor_over_the_top_at_300_°C_per_s": "6.4e+12", "log10_rate_constant_per_s": {"rev-vdW-DF2": [12.0, 12.2, 12.4], "r²SCAN+rVV10": [12.2, 12.4, 12.5], "optB88-vdW": [11.1, 11.5, 11.7], "RPBE": [12.5, 12.6, 12.7], "range": [1.4, 1.1, 1.0], "range_without_RPBE": [1.1, 0.9, 0.8]}}, "backward": {"rev-vdW-DF2_zero_point_change_to_the_top_eV": -0.01, "rev-vdW-DF2_prefactor_over_the_top_at_300_°C_per_s": "7.0e+12", "log10_rate_constant_per_s": {"rev-vdW-DF2": [5.1, 6.5, 7.5], "r²SCAN+rVV10": [4.6, 6.1, 7.1], "optB88-vdW": [4.8, 6.3, 7.3], "RPBE": [5.0, 6.4, 7.4], "range": [0.5, 0.4, 0.4], "range_without_RPBE": [0.5, 0.4, 0.4]}}}, "in_rev-vdW-DF2": {"apart": {"CHCHCH*": "C to 2 Rh (×2)", "CHCHC*": "C to 3 Rh; C to 1 Rh; C to 2 Rh", "H*": "H to 2 Rh"}, "along_the_path": {"before": {"eV_against_the_top_on_the_structures_mesh": -0.03, "parting_C1–H2_Å": 1.24, "bonded": "C to 3 Rh; H to 1 Rh; C to 1 Rh; C to 2 Rh"}, "top": {"eV_against_the_top_on_the_structures_mesh": 0.0, "parting_C1–H2_Å": 1.43, "bonded": "C to 3 Rh; H to 1 Rh; C to 1 Rh; C to 2 Rh"}, "after": {"eV_against_the_top_on_the_structures_mesh": -0.69, "parting_C1–H2_Å": 3.19, "bonded": "C to 3 Rh; H to 3 Rh; C to 1 Rh; C to 2 Rh"}}, "at_the_top": {"bonds_to_the_slab_Å": {"C1–Rh(s)": [2.03, 2.04, 2.04], "H2–Rh(s)": [1.64], "C3–Rh(s)": [2.31], "C5–Rh(s)": [1.98, 2.11]}, "own_bonds_Å": {"C1–C3": 1.46, "C3–H4": 1.1, "C3–C5": 1.42, "C5–H6": 1.1}, "bader_charge_e": -0.45, "bader_charges_e": {"C1": -0.31, "H2": 0.02, "C3": -0.05, "H4": 0.06, "C5": -0.23, "H6": 0.06}, "work_function_eV": {"clean": 5.15, "with_it": 4.8}, "d_band_centre_of_the_bonded_atoms_when_clean_eV": -1.76, "largest_move_of_a_slab_atom_Å": 0.16, "wavenumbers_cm-1": "492i 255 304 324 363 436 505 541 634 719 844 983 1133 1185 1320 1869 2990 3007", "structure_Å": "C1 0.00 0.00 0.19; H2 0.88 0.87 0.91; C3 -0.85 -0.41 1.29; H4 -1.08 0.34 2.07; C5 -1.17 -1.78 1.49; H6 -1.51 -2.14 2.47; Rh(s) 0.85 -1.20 -1.21; Rh(s) -1.24 0.54 -1.34; Rh(s) 1.24 1.42 -0.59; Rh(s) -2.67 -1.21 0.11; Rh(s) -0.61 -3.03 0.06"}}, "run_times": ["a search for a fragment's poses with the learned potential PET-MAD (78 atoms): 492 s on 16 vCPUs (AMD EPYC).", "a search for a step's saddles with the learned potential PET-MAD (78 atoms): 722 s on 16 vCPUs (AMD EPYC).", "rev-vdW-DF2 search for a saddle and its ends in our DFT code, with the learned potential PET-MAD choosing the steps (78 atoms): 3,986 s on 16 vCPUs (Intel Xeon).", "rev-vdW-DF2 relaxation of a slab in our DFT code (72 atoms): 34 s on 16 vCPUs (AMD EPYC).", "rev-vdW-DF2 single point on a slab in our DFT code, with a search for lower electronic states, 3 runs (72 to 78 atoms): 25 to 370 s each on 16 vCPUs (AMD EPYC).", "r²SCAN+rVV10 single point on a slab in our DFT code, with a search for lower electronic states, 2 runs (72 to 78 atoms): 122 to 235 s each on 16 vCPUs (AMD EPYC).", "optB88-vdW single point on a slab in our DFT code, with a search for lower electronic states, 2 runs (72 to 78 atoms): 38 to 60 s each on 16 vCPUs (AMD EPYC).", "RPBE single point on a slab in our DFT code, with a search for lower electronic states, 2 runs (72 to 78 atoms): 29 to 70 s each on 16 vCPUs (AMD EPYC, Intel Xeon).", "searches for saddles and their ends with a learned potential, and not DFT (78 atoms): 25 s on one shared H100.", "rev-vdW-DF2 force constants of an adsorbate by finite differences in our DFT code (78 atoms): 2,430 s on 16 vCPUs (Intel Xeon)."]}